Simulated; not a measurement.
{"formula": "YIn4", "space_group": "Imma", "property": "optical response and colour of a metal", "method": {"name": "r²SCAN", "program": "dft", "known_error": "In our tests on 21 metals, its reflectance near 633 nm missed the measured one by 4 percentage points in the median, but by 19 to 28 in copper, TiN and AuAl₂, and in an earlier test by 38 in VN."}, "notes": ["The spectrum is that of independent particles, without local fields or spin–orbit coupling. The free electrons' damping isn't calculated, but taken as 0.1 eV. The transitions between bands are smeared by 0.1 eV, and their lifetimes, which would smooth peaks and dips, are left out.", "A reflectance is a flat surface's at normal incidence, and the colour is that of its mirror reflection in daylight. They and ε are means over polarisations. The film is free-standing and has that mean ε, and the sunlight is AM1.5G. The sphere is far smaller than the wavelength, and a value for a range is a mean over photon energy.", "The lowest plasmon is taken as the first energy at which ε₁ rises through zero with an ε₂ under 2, or under 5 if that zero is sharp. The strongest peak of energy loss can lie far higher. Over 8 eV ε₁ often grazes zero, so the plasmon can be many eV wide, and another zero could have counted. Its energy hasn't been tested against measurement."], "structure": {"cell": {"a": 4.798, "b": 6.642, "c": 15.705}, "sites": [["Y", "4e", 0, 0.25, 0.3992], ["In", "4a", 0, 0, 0], ["In", "4e", 0, 0.25, 0.6071], ["In", "8h", 0, 0.0087, 0.8032]], "relaxed_in": "r²SCAN", "starting_structure": "a guess, made by putting other elements into a structure that a learned potential had relaxed, and scaling its cell"}, "values": {"unscreened_plasma_energy_of_free_electrons_eV": 4.34, "least_unscreened_plasma_energy_over_polarisations_eV": 4.22, "polarisation_of_plasmon_and_onset": "none, as they are those of the mean ε", "lowest_plasmon_eV": 11.89, "interband_onset_eV": null, "reflectance_percent": {"450 nm": 73, "550 nm": 73, "633 nm": 73, "650 nm": 73}, "permittivity_at_633_nm": {"ε1": -20, "ε2": 30}, "interband_ε2": {"0.5 eV": 141, "0.75 eV": 114, "1 eV": 69, "1.25 eV": 50, "1.5 eV": 45, "2 eV": 29, "3 eV": 12, "5 eV": 4.5}, "plasmonic_quality_−ε1/ε2_at_633_nm": 0.67, "colour_CIELAB": {"L*": 89, "a*": 0, "b*": 0, "C*": 0}, "sunlight_absorbed_by_an_opaque_piece_percent": 25, "daylight_through_a_10_nm_film_percent": 14, "width_of_hyperbolic_range_eV": 0.0, "absorption_of_a_small_sphere_in_water_um2_per_um3": {"400 to 700 nm": 9.6, "700 to 1350 nm": 2.6}, "mean_interband_ε2_from_800_to_2500_nm": 79}, "ground_state": {"method": "r²SCAN", "program": "dft", "energy_above_hull_meV_per_atom": 59, "magnetic_order": "none"}, "notes_on_the_results": {"notes": ["The free electrons' plasma energy is 4.34 eV (4.4 along a, 4.4 along b and 4.2 along c). With the transitions between bands, the lowest plasmon lies at 11.89 eV, where the mean ε₁ rises through zero and ε₂, with the free electrons' part, is 0.15.", "The mean ε₂ of the transitions between bands is already over 1 at 0.3 eV, the lowest energy that is looked at, so no onset is given. A clear window, in which it stays under 1 just above the plasmon, is looked for only where the plasmon lies under 5 eV.", "At 633 nm, depending on the polarisation, it reflects 74% along a, 70% along b and 76% along c, a contrast of 5 points by the unrounded values.", "The absorption of a small sphere of it in water has no strong, clear peak between 0.5 and 5 eV, but rises to 79 μm² per μm³ by 5 eV. The sphere's plasmon needs ε₁ near −3.5 and a small ε₂."]}, "run_times": {"this_property": ["r²SCAN single point with independent-particle optics (10 atoms, 240 k-points, 120-point k-mesh for the optics, 144 bands, k·p interpolation between the k-points): 1.9 min on 4 vCPUs (AMD EPYC)."]}}